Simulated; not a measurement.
{"formula": "Rb4Ge(P2S6)2", "space_group": "C2/c", "property": "relaxed structure and formation energy", "method": {"name": "r²SCAN+rVV10", "program": "dft", "known_error": "On compounds with a large volume per atom in our tests, it missed measured formation enthalpies by 0.06 eV per atom and volumes by 1.7% on average. Its competing phases and elements may have used any of our builds. Put on one zero, their energies agreed within 0.13 meV per atom in nine of ten, but about one magnetic run in fifty ended in another state."}, "notes": ["A learned potential took the relaxation's first steps, and DFT finished it. No distortion of lower symmetry was looked for, except any that an order of spins or orbitals brings, so the crystal may be unstable against one.", "The hull is built from a list of measured and predicted phases of these elements, in the same method. Most of those were relaxed by a learned potential and then loosely by DFT, which in a few left the potential's cell as it was.", "A label such as Rb1 counts that element's sites, in the structure's order.", "Our list of phases has no other structure of this formula, so none was compared.", "The gap in r²SCAN+rVV10 is typically 20 to 30% too narrow, by our tests."], "values": {"formation_energy_eV_per_atom": -0.811, "energy_above_hull_meV_per_atom": 0, "cohesive_energy_eV_per_atom": 3.6, "band_gap_eV": 2.44, "gap_is_direct": false, "least_direct_gap_eV": 2.46, "density_g_per_cm3": 2.72, "volume_Å3_per_atom": 26.82, "magnetic_order": "none", "dimensions_of_bonding": 3, "is_polar": false, "nearest_neighbours_Å": {"P–S": 1.96, "Ge–S": 2.23, "Rb–S": 3.25}, "neighbours": {"Rb1": "9 S at 3.25 to 3.83 Å [1 more S at 4.15 Å]", "Rb2": "10 S at 3.40 to 3.91 Å", "Ge": "4 S (2 at 2.23 and 2 at 2.24 Å) [GeS₄ tetrahedron, angles 104 to 124°]", "P1 and P2": "3 S at 1.96 to 2.19 Å and 1 P at 2.26 Å", "S1 and S5": "1 P at 1.97 to 1.99 Å and 4 Rb at 3.30 to 3.91 Å", "S2": "1 P at 2.16 Å, 1 Ge at 2.23 Å (P–S–Ge 95°) and 2 Rb at 3.34 and 3.83 Å", "S3 and S6": "1 P at 1.96 to 1.97 Å and 3 Rb at 3.25 to 3.80 Å", "S4": "1 P at 2.19 Å, 1 Ge at 2.24 Å (P–S–Ge 101°) and 3 Rb (1 at 3.40, 1 at 3.60 and 1 at 3.77 Å)"}, "shortest_distances_of_other_pairs_Å": {"Rb–P": 3.81, "Rb–Rb": 3.99}, "lowest_mixture_of_other_formulas": [{"formula": "Rb2P2S6", "space_group": "Immm", "share_of_atoms": 0.762, "formation_energy_eV_per_atom": -0.821, "structure_is_from": "the Materials Project"}, {"formula": "Rb2Ge2S5", "space_group": "C2/c", "share_of_atoms": 0.171, "formation_energy_eV_per_atom": -0.922, "structure_is_from": "the Materials Project"}, {"formula": "P", "share_of_atoms": 0.038}, {"formula": "GeS2", "space_group": "I-42d", "share_of_atoms": 0.029, "formation_energy_eV_per_atom": -0.399, "structure_is_from": "the Materials Project"}], "energy_above_that_mixture_meV_per_atom": -17}, "measured": ["Measured at an unlisted temperature: a = 12.322 Å, b = 8.046 Å, c = 23.574 Å and β = 100.62° (Morris et al., Journal of the American Chemical Society, 2012; COD 4119039). The relaxed volume is 1.9% smaller. In the measured cell, the relaxed fractional coordinates put every atom within 0.06 Å of its measured place.", "Measured on Rb4GeP4S12 (monoclinic): band gap 3.0 eV.", "Measured on Rb4GeP4S12 (monoclinic): density 2.669 g/cm³ (X-ray diffraction).", "Measured on Rb4GeP4S12 (monoclinic): density 2.669 g/cm³ (calculated from X-ray cell).", "Measured: volume 27.35 Å³/atom (293 K, diffraction)."], "structure": {"cell": {"a": 12.175, "b": 7.989, "c": 23.532, "beta": 100.16}, "sites": [["Rb", "8f", 0.0913, 0.0756, 0.1874], ["Rb", "8f", 0.1873, 0.4783, 0.5479], ["Ge", "4e", 0, 0.5268, 0.25], ["P", "8f", 0.0913, 0.2959, 0.8726], ["P", "8f", 0.1483, 0.4357, 0.3843], ["S", "8f", 0.0442, 0.2997, 0.4204], ["S", "8f", 0.0693, 0.3414, 0.6809], ["S", "8f", 0.0705, 0.2141, 0.9484], ["S", "8f", 0.1425, 0.3686, 0.2936], ["S", "8f", 0.1843, 0.1656, 0.8267], ["S", "8f", 0.1938, 0.0624, 0.5779]], "relaxed_in": "r²SCAN+rVV10", "before_relaxation": {"source": "a measured one from the Crystallography Open Database", "space_group": "C2/c", "cell": {"a": 12.322, "b": 8.046, "c": 23.574, "beta": 100.62}, "sites": [["Rb", "8f", 0.0935, 0.0725, 0.1861], ["Rb", "8f", 0.1882, 0.4802, 0.5482], ["Ge", "4e", 0, 0.5259, 0.25], ["P", "8f", 0.0905, 0.2996, 0.8719], ["P", "8f", 0.146, 0.4361, 0.3837], ["S", "8f", 0.0431, 0.303, 0.4194], ["S", "8f", 0.0674, 0.343, 0.6817], ["S", "8f", 0.0683, 0.2154, 0.9465], ["S", "8f", 0.1393, 0.3682, 0.2941], ["S", "8f", 0.1826, 0.1726, 0.8266], ["S", "8f", 0.1983, 0.0642, 0.5784]]}}, "notes_on_the_results": {"notes": ["Through its 4 S, Ge shares corners with 4 P. Through its 3 S, each P shares a corner with 1 Ge. That count leaves out Rb.", "The formation energy is relative to bcc Rb, diamond Ge, black P (measured enthalpies usually start from red P or else from white P, which lies higher) and orthorhombic S₈.", "The relaxed crystal is itself among the listed phases, one from the Materials Project, and the Materials Project or the COD lists a sample in its space group.", "No moments survive from a start with parallel spins.", "The band gap is indirect, from a point near k = (0.48, 0, −0.48) to a point near k = (0, 0.08, 0). At their nearest, the two edges' k-points lie 0.27 Å⁻¹ apart. The least direct gap lies at Γ. Here k is in the reciprocal axes of the conventional cell."]}, "run_times": {"relaxation_and_ground_state": ["The learned potential PET-MAD, first guess at the structure, which DFT may not use (42 atoms): 11 s on 4 vCPUs (Intel Xeon).", "r²SCAN+rVV10 single point, 2 runs (42 atoms): 11 s (9 k-points, spin-polarised) and 76 s (36 k-points) on 16 vCPUs.", "r²SCAN+rVV10 relaxation (42 atoms, 9 k-points, 8 steps): 36 s on 16 vCPUs (Intel Xeon).", "r²SCAN+rVV10 single point with band energies, 2 runs (42 atoms, 12 k-points): 28 s (bands at 15 k-points) and 64 s (bands at 37 k-points) on 16 vCPUs.", "Together these used 58 vCPU-minutes."]}}